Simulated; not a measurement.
{"formula": "K2CaCdBi2", "space_group": "Ibam", "property": "relaxed structure and formation energy", "method": {"name": "r²SCAN+rVV10", "program": "our DFT code"}, "notes": ["A learned potential took the relaxation's first steps, and DFT finished it. No distortion of lower symmetry was looked for, except any that an order of spins or orbitals brings, so the crystal may be unstable against one.", "The values with spin–orbit coupling rest on a further run, with no atom moved. All the others leave it out. In our tests on six compounds, our DFT code and VASP differed by 0.01 eV per atom on average in the coupling's effect on the formation energy.", "The hull is built from a list of measured and predicted phases of these elements, in the same method. Most of those were relaxed by a learned potential and then loosely by DFT, which in a few left the potential's cell as it was.", "Without spin–orbit coupling, which lowers free atoms of Tl, Pb, Bi and Po, the cohesive energy is too high.", "The formation energy is relative to bcc K, fcc Ca, hcp Cd and rhombohedral Bi.", "Our list of phases has no other structure of this formula, so none was compared.", "Its two gaps alone don't show whether spin–orbit coupling has inverted the bands.", "Without spin–orbit coupling, the gap in r²SCAN+rVV10 of a compound of Pb, Bi or Po can be far wider than the real one, as it is in PbTe and Bi₂Te₃.", "With spin–orbit coupling a gap in r²SCAN+rVV10 is usually too narrow, unless the bands are inverted, so it needn't be nearer the real one than the gap without."], "values": {"formation_energy_eV_per_atom": -0.65, "energy_above_hull_meV_per_atom": 2, "cohesive_energy_eV_per_atom": 2.4, "band_gap_eV": 0.88, "gap_is_direct": true, "least_direct_gap_eV": 0.88, "density_g_per_cm3": 4.95, "volume_Å3_per_atom": 36.29, "magnetic_order": "none", "formation_energy_with_spin_orbit_eV_per_atom": -0.636, "band_gap_with_spin_orbit_eV": 0.51, "least_direct_gap_with_spin_orbit_eV": 0.51, "dimensions_of_bonding": 3, "is_polar": false, "nearest_neighbours_Å": {"Cd–Bi": 3.06, "Ca–Bi": 3.16, "K–Bi": 3.54}, "neighbours": {"K": "5 Bi at 3.54 to 3.97 Å, 2 Cd at 3.83 Å, 2 Ca at 3.95 Å and 4 K (2 at 4.35 and 2 at 4.42 Å) [1 more Bi at 4.71 Å]", "Ca": "4 Bi at 3.16 Å, 2 Cd at 3.57 Å, 2 Ca at 3.65 Å and 4 K at 3.95 Å", "Cd": "4 Bi at 3.06 Å, 2 Ca at 3.57 Å, 2 Cd at 3.65 Å and 4 K at 3.83 Å", "Bi": "2 Cd at 3.06 Å, 2 Ca at 3.16 Å and 5 K at 3.54 to 3.97 Å [1 more K at 4.71 Å]"}, "lowest_mixture_of_other_formulas": [{"formula": "KCaBi", "space_group": "Pnma", "share_of_atoms": 0.5, "formation_energy_eV_per_atom": -0.874, "structure_is_from": "our own calculations"}, {"formula": "KCdBi", "space_group": "Pnma", "share_of_atoms": 0.5, "formation_energy_eV_per_atom": -0.43, "structure_is_by_analogy": true}], "energy_above_that_mixture_meV_per_atom": 2}, "structure": {"cell": {"a": 7.149, "b": 16.673, "c": 7.306}, "sites": [["K", "8j", 0.2309, 0.3244, 0], ["Ca", "4a", 0, 0, 0.25], ["Cd", "4b", 0.5, 0, 0.25], ["Bi", "8j", 0.238, 0.6066, 0]], "relaxed_in": "r²SCAN+rVV10", "before_relaxation": {"source": "a calculated one from the Alexandria database", "space_group": "Ibam", "cell": {"a": 7.213, "b": 17.073, "c": 7.413}, "sites": [["K", "8j", 0.2306, 0.3243, 0], ["Ca", "4a", 0, 0, 0.25], ["Cd", "4b", 0.5, 0, 0.25], ["Bi", "8j", 0.2398, 0.6066, 0]]}}, "notes_on_the_results": {"notes": ["No moments survive from a start with parallel spins.", "The band gap is direct, at Γ."], "on_the_method": {"known_error": "On compounds with a large volume per atom in our tests, it missed measured formation enthalpies by 0.06 eV per atom and volumes by 1.7% on average. Its competing phases and elements may have used any of our builds. Put on one zero, their energies agreed within 0.13 meV per atom in nine of ten, but about one magnetic run in fifty ended in another state."}}, "run_times": {"relaxation_and_ground_state": ["The learned potential PET-MAD, first guess at the structure, which DFT may not use (12 atoms): 13 s on 4 vCPUs (AMD EPYC).", "Our DFT code, r²SCAN+rVV10 single point, 2 runs (12 atoms): 27 s (32 k-points) and 40 s (24 k-points, spin-polarised) on 4 vCPUs (Intel Xeon).", "Our DFT code, r²SCAN+rVV10 single point (12 atoms, 128 k-points): 12 s on 16 vCPUs (Intel Xeon).", "Our DFT code, r²SCAN+rVV10 relaxation, 2 runs (12 atoms): 15 s (48 k-points, 6 steps) and 28 s (96 k-points, 2 steps) on 16 vCPUs (Intel Xeon).", "Our DFT code, r²SCAN+rVV10 single point with band energies (12 atoms, 72 k-points, bands at 54 k-points): 19 s on 16 vCPUs (Intel Xeon).", "Our DFT code, r²SCAN+rVV10 single point with band energies (12 atoms, 72 k-points, bands at 5 k-points): 23 s on 4 vCPUs (Intel Xeon).", "Our DFT code, r²SCAN+rVV10+SOC single point with band energies, 2 runs (12 atoms, 32 k-points): 22 s (bands at 8 k-points) and 32 s (with a search for the band edges over many further k-points) on 16 vCPUs (Intel Xeon).", "Together these used 41 vCPU-minutes."]}}